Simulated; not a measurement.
{"formula": "C12H18ClIrO", "space_group": "P-1", "property": "band gap", "method": {"name": "HSE06, without phonons or spin–orbit coupling, but for the values that name the coupling", "program": "dft", "known_error": ""}, "notes": ["If this gap lies between the filled and the empty d levels of Ir, excitations within that shell can absorb light far below it.", "HSE06's band edges were sought on its k-mesh, at points where the ground state's bands lie at or near their edges, and where its own levels pointed to a narrower gap. So a place that symmetry doesn't fix is usually taken from those bands, and is only rough.", "The change that spin–orbit coupling makes to the gap is from HSE06 made self-consistent with it.", "Coordinates of k are in the reciprocal axes of the conventional cell."], "values": {"band_gap_eV": 3.99, "gap_type": "indirect", "valence_top_at": "near k = (0.11, −0.16, 0.39)", "conduction_bottom_at": "Γ", "least_direct_gap_eV": 4.02, "least_direct_gap_at": "near k = (0.06, −0.03, 0.28)", "band_gap_with_spin_orbit_eV": 3.97, "least_direct_gap_with_spin_orbit_eV": 4.0}, "structure": {"cell": {"a": 7.477, "b": 7.98, "c": 11.585, "alpha": 77.5, "beta": 79.03, "gamma": 67.22}, "sites": [["Ir", "2i", 0.1355, 0.3555, 0.2704], ["H", "2i", 0.0032, 0.1465, 0.4577], ["H", "2i", 0.009, 0.8158, 0.1568], ["H", "2i", 0.0823, 0.7536, 0.0122], ["H", "2i", 0.1685, 0.2236, 0.5036], ["H", "2i", 0.1426, 0.7603, 0.3395], ["H", "2i", 0.2214, 0.8388, 0.0756], ["H", "2i", 0.1851, 0.504, 0.936], ["H", "2i", 0.2565, 0.0418, 0.4167], ["H", "2i", 0.2418, 0.265, 0.986], ["H", "2i", 0.3041, 0.5878, 0.435], ["H", "2i", 0.3102, 0.9593, 0.8941], ["H", "2i", 0.2959, 0.7729, 0.6382], ["H", "2i", 0.3938, 0.7205, 0.3127], ["H", "2i", 0.429, 0.3492, 0.9172], ["H", "2i", 0.4252, 0.0387, 0.7581], ["H", "2i", 0.4279, 0.9208, 0.599], ["H", "2i", 0.4635, 0.0144, 0.1105], ["H", "2i", 0.4867, 0.2842, 0.4632], ["C", "2i", 0.1086, 0.4907, 0.6804], ["C", "2i", 0.1394, 0.1719, 0.4321], ["C", "2i", 0.1339, 0.7513, 0.0945], ["C", "2i", 0.2525, 0.5621, 0.1473], ["C", "2i", 0.287, 0.6528, 0.3428], ["C", "2i", 0.2925, 0.379, 0.9775], ["C", "2i", 0.3182, 0.5156, 0.2648], ["C", "2i", 0.3248, 0.3994, 0.0958], ["C", "2i", 0.4422, 0.2499, 0.1794], ["C", "2i", 0.4451, 0.3245, 0.2799], ["C", "2i", 0.4436, 0.7762, 0.6172], ["C", "2i", 0.4522, 0.9438, 0.8416], ["O", "2i", 0.2592, 0.3837, 0.652], ["Cl", "2i", 0.03, 0.1517, 0.2006]], "relaxed_in": "r²SCAN+rVV10", "starting_structure": "a measured one from the Crystallography Open Database"}, "ground_state": {"method": "r²SCAN+rVV10", "program": "dft", "energy_above_hull_meV_per_atom": 111, "band_gap_eV": 3.0, "band_gap_with_spin_orbit_eV": 2.98, "magnetic_order": "none"}, "notes_on_the_results": {"notes": ["The remaining notes are on the crystal's structure and ground state.", "Its volume ends 6% smaller than in the measured structure from which it began. The calculation leaves out thermal and zero-point expansion."]}, "run_times": {"this_property": ["HSE06 single point with band energies (66 atoms, 12 k-points, bands at 8 k-points): 53 s on 32 vCPUs (Intel Xeon).", "HSE06 single point with band energies (66 atoms, 8 k-points, bands at 2 k-points): 18 s on 16 vCPUs (AMD EPYC).", "HSE06+SOC single point with band energies (66 atoms, 8 k-points, bands at 2 k-points): 3.1 min on 32 vCPUs (Intel Xeon).", "Together these used 2.2 vCPU-hours."]}}